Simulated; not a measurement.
{"formula": "KAuTe3", "space_group": "C2/c", "property": "orbital make-up of the electronic states", "method": {"name": "r²SCAN+rVV10, with Löwdin's projections of the states", "program": "our DFT code", "known_error": "In our tests on 61 crystals, our DFT code and VASP agreed within 0.05 eV on a centre and 1 point on a share nine times in ten, but another choice of orbitals often changes a share by 10 to 60% of itself, and typically moves a centre by 0.1 eV, or by 0.3 for an early metal's d and 0.7 for a metal's p."}, "notes": ["Our DFT code projects the states on free atoms' orbitals, made orthogonal by Löwdin's method, and our own script averages over energy, so counts and shares are approximate.", "A shell's centre is the mean energy of the middle 80% of its filled states, over all its element's atoms, and its marks are the means around their 10% and 90% points. Its count includes its share of the bonds, so a formally empty shell has one too.", "Energies are from the valence-band top, and states are counted down to −12 eV, or −17 for K 3p, Te 5s and Te 5p. A shell may have gaps between its marks, so its centre is a mean and needn't be a level. Weight in a distant band can pull a mark far out, and the centre too.", "The shares of the highest filled and the lowest empty state are means over any states that are degenerate with them. Those within 0.3 eV can differ, since a flatter band nearby can outweigh that state.", "The rest of the states lies in shells that aren't named, such as most elements' outer s, or in no orbital, as between the atoms. Most metals' empty p shells aren't projected on, so their neighbours' counts and shares take in part of that weight.", "These states are calculated without spin–orbit coupling, which would split Au 5d and Te 5p.", "The remaining notes are on the crystal's structure and ground state.", "Without spin–orbit coupling, a narrow gap in r²SCAN+rVV10 of a compound of Sb, Te, Hg or Tl can be too wide as well as too narrow."], "values": {"filled_shells": {"K 3p": {"electrons_per_atom": 6.0, "centre_eV": -14.16, "lower_mark_eV": -14.2, "upper_mark_eV": -14.1}, "Au 5d": {"electrons_per_atom": 9.7, "centre_eV": -3.89, "lower_mark_eV": -5.1, "upper_mark_eV": -2.4}, "Te 5s": {"electrons_per_atom": 1.9, "centre_eV": -11.06, "lower_mark_eV": -12.5, "upper_mark_eV": -6.9}, "Te 5p": {"electrons_per_atom": 4.3, "centre_eV": -2.52, "lower_mark_eV": -5.4, "upper_mark_eV": -0.7}}, "shares_within_0.3_eV_of_the_valence_band_top_percent": {"Te 5p": 85, "Au 5d": 7, "Te 5s": 2, "the rest": 6}, "shares_within_0.3_eV_of_the_conduction_band_bottom_percent": {"Te 5p": 81, "Te 5s": 6, "Au 5d": 3, "the rest": 10}, "shares_of_the_highest_filled_state_percent": {"Te 5p": 84, "Au 5d": 8, "Te 5s": 2, "the rest": 6}, "shares_of_the_lowest_empty_state_percent": {"Te 5p": 82, "Te 5s": 6, "Au 5d": 2, "the rest": 9}}, "structure": {"cell": {"a": 7.094, "b": 11.762, "c": 8.221, "beta": 99.48}, "sites": [["K", "4e", 0, 0.1799, 0.25], ["Au", "4e", 0, 0.4558, 0.25], ["Te", "4e", 0, 0.7865, 0.25], ["Te", "8f", 0.2504, 0.4379, 0.0521]], "relaxed_in": "r²SCAN+rVV10", "starting_structure": "a calculated one, made by putting other elements into a structure from the Materials Project or the Crystallography Open Database and relaxing it with the learned potential PET-OMat"}, "ground_state": {"method": "r²SCAN+rVV10", "program": "our DFT code", "energy_above_hull_meV_per_atom": 31, "magnetic_order": "none"}, "notes_on_the_results": {"notes": ["The highest energy at which K 3p holds most of the states is −14.12 eV, and the next band begins 1.20 eV above that."]}, "run_times": {"this_property": ["Our DFT code, r²SCAN+rVV10 single point with density of states (10 atoms, 100 k-points, 567-point k-mesh for the density of states): 43 s on 16 vCPUs (Intel Xeon)."]}}